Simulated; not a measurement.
{"formula": "Zr2Co12P7", "space_group": "P-6", "property": "magnetocrystalline anisotropy and orbital moments", "method": {"name": "r²SCAN with spin–orbit coupling, in the projected form, by second variation, summed by tetrahedra, without the spins' canting", "program": "dft", "known_error": "On 20 ferromagnetic metals in our tests, given their measured structures and orders, it had the measured easy direction for 16 and the anisotropy constant within a factor of two for 10, but another order can reverse its sign. r²SCAN has no unique form for spins that can tilt. On 60 random magnets with small cells, in the DFT code but with smearing, older PAW data and coarser k-meshes, the spin–orbit part in its multicollinear form, which we trust less, differed from the projected form's by a median of 21%, and had the other sign for 6."}, "notes": ["The anisotropy field is 2K/M, the magnetic hardness is √(K/μ₀M²), and the bound on the energy product is for a coercivity as large as that field.", "The anisotropy is for 0 K, and includes the dipolar energy. We haven't tested the orbital moments against measurements.", "An element's sites are numbered as they come in the structure.", "The remaining notes are on the crystal's structure and ground state.", "r²SCAN can give a metal moments that are too large, or that the real one lacks, and can choose the wrong order."], "structure": {"cell": {"a": 8.836, "c": 3.546}, "sites": [["Zr", "1a", 0, 0, 0], ["Zr", "1d", "1/3", "2/3", 0.5], ["Co", "3j", 0.1027, 0.3958, 0], ["Co", "3j", 0.3921, 0.2136, 0], ["Co", "3k", 0.0507, 0.7698, 0.5], ["Co", "3k", 0.5348, 0.1003, 0.5], ["P", "1e", "2/3", "1/3", 0], ["P", "3j", 0.0775, 0.6281, 0], ["P", "3k", 0.2588, 0.0419, 0.5]], "relaxed_in": "r²SCAN", "starting_structure": "a calculated one from the Materials Project"}, "values": {"anisotropy_constant_MJ_per_m3": 0.38, "anisotropy_energy_meV_per_magnetic_atom": 0.094, "easy_axis": "c", "direction_is_clear_of_the_k_point_error": true, "anisotropy_field_T": 2.7, "magnetic_hardness_parameter": 1.92, "bound_on_the_energy_product_kJ_per_m3": 26, "spin_magnetisation_T": 0.36, "orbital_moments_μB": {"spins along c": {"Zr1": -0.001, "Zr2": 0.004, "Co1": 0.003, "Co2": 0.0, "Co3": 0.001, "Co4": 0.042}, "spins along a": {"Zr1": 0.002, "Zr2": 0.004, "Co1": 0.011, "Co2": 0.006, "Co3": 0.009, "Co4": 0.042}}}, "ground_state": {"method": "r²SCAN", "program": "dft", "energy_above_hull_meV_per_atom": 0, "magnetic_order": "ferromagnetic"}, "notes_on_the_results": {"notes": ["Spin–orbit coupling is added to the collinear state by second variation. In r²SCAN the spin moments within atomic spheres are Zr1 0.06, Co1 0.52, Co2 0.46, Co3 0.44, Co4 1.27, P1 −0.04 μB. The magnetic atoms are taken to be those of Co1 and Co4.", "The easy axis is c. Spins at right angles to it, along a, cost 0.094 meV per magnetic atom more, so K = 0.378 MJ/m³, to within about 0.029 from the k-points and how they are summed.", "In meV per magnetic atom, the energy along a less that along c is made of +0.078 from spin–orbit coupling in second variation with smearing, +0.015 from removing the smearing and +0.001 from the dipolar fields between the atoms (without a sample's shape). Half the change in each element's spin–orbit energy is Zr +0.020, Co +0.062, P −0.002. That splits what two elements cause together equally between them, and would add up to the first part if second order were exact.", "Orbital moments are means over a site's atoms, projected on orthogonalised (Löwdin) atomic orbitals, in second variation, and positive where parallel to the atom's spin.", "The dipolar part is summed over the spin density of the run without spin–orbit coupling. It leaves out each atom's field on itself, taking an atom to be all the points that lie nearest to it.", "In its projected form, r²SCAN sees the spin density only along the direction that is being tested, so a tilt of the spins away from that direction has no exchange field. Symmetry lets the spins cant when they lie along some of these directions. The projected form leaves out the energy of that canting, which can exceed the whole anisotropy, and reverse its sign.", "The finest k-mesh has 2,200 points. The directions' energies are summed on it by tetrahedra, which have no smearing but converge more slowly with the k-mesh. The density, the spin and orbital moments and the elements' shares have a Gaussian smearing of 0.1 eV. The PAW data and the cutoff, of 561 eV, are the defaults of the DFT code."]}, "run_times": {"this_property": ["r²SCAN single point (21 atoms, 275 k-points, spin-polarised): 54 s on 8 vCPUs (Intel Xeon).", "NumPy and SciPy, dipolar sum over the spin density: 13 s on 8 vCPUs (Intel Xeon).", "r²SCAN single point with force-theorem magnetic anisotropy, continued from the converged state (21 atoms, 275 k-points, 2,200-point k-mesh for the non-self-consistent bands, spin-polarised): 12 min on 8 vCPUs (Intel Xeon).", "Together these used 1.8 vCPU-hours."]}}